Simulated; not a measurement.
{"compound": "Zn2(C5H11N2)4", "formula": "C20H44N8Zn2", "g_per_mol": 527.4, "ligands_with_charges_guessed_from_their_bond_lengths": {"C5H11N2": "C=C(C)[N-]N(C)C, bound 2 by 1 C and 1 N, 2 by 1 C and 1 N to 2 metal atoms"}, "crystal": "The start is a measured structure (at 223 K, Saba Javed and David M. Hoffman, 2008, doi:10.1021/ic801451v; COD 4306644). As it's used here, it's in P2_1 and is made of molecules, with 2 C20H44N8Zn2 in a primitive cell.", "method": "Plane-wave PAW DFT in VASP 6.6.1, at 520 eV, without spin–orbit coupling. rev-vdW-DF2 relaxed the crystal, with its cell and in its starting symmetry unless a mode at Γ proved clearly unstable, and the free molecule. r²SCAN-D4, r²SCAN+rVV10 and, in all but the dearest crystals, PBE0-D4 are single points on those structures. The compound is taken to stay this crystal and to evaporate whole: melting, other crystal forms, the loss of a ligand and decomposition weren't calculated, so a value doesn't show that it can be sublimed. Each molecule is in a cube that keeps it over 9 Å from its images, with a dipole correction. The crystal's k-mesh is 2×2×2 for its energies, in a primitive cell of 8.8×10.9×13.9 Å, and repeats over at least 10.5 Å for its relaxation. PBE0's exact exchange is cut off at 7 Å in both phases. No other size of molecule was tried in the vapour. Its vibrations weren't calculated, so it has no vapour pressure, and the crystal's stability is untested.", "known_errors": ["In a check against measurements, rev-vdW-DF2 met our marks for enthalpies and temperatures, but missed our mark for changes between like compounds. They're mostly halides, carbonyls, cyclopentadienyls and β-diketonates, with no amide or alkoxide. Some vibrations, single points and gases' shapes were redone after its first scores.", "On 69 measured crystals the enthalpy's mean error was 13% in rev-vdW-DF2, 13% in r²SCAN-D4, 19% in r²SCAN+rVV10 and 11% in PBE0-D4, with biases of +8%, +3%, +17% and +3%. Part of that is the measurements', as two of one compound differ by 13% on average, in the 39 that have several. In rev-vdW-DF2 the change between 92 like pairs was off by 14 kJ/mol (81% of its mean size), with the right sign in 40 of the 53 changes of 10 kJ/mol or more.", "On 29, the kelvins at which a measured pressure is reached were off by 8%, 12%, 8% and 12%, in that order of methods, and the pressures by a mean 1.0, 1.6, 1.0 and 1.7 powers of ten. For the 16 metal-organics, hypothetical packings included, log10 of the calculated pressure over the measured one averaged +1.2, +1.9, +0.1 and +2.4, and 9 M(acac)3's entropies of sublimation were 12 to 20% too high, which r²SCAN+rVV10's high enthalpies offset.", "Hypothetical packings were off by 24% in 25 enthalpies and 15% in 6 temperatures, in rev-vdW-DF2. The worst temperature, ZrBr4's, was off by -44%.", "A second DFT program, our DFT code, repeated 44 early crystals' static energies on the same structures. It differed by a mean 1.5% in r²SCAN+rVV10, but was always lower in rev-vdW-DF2: by 4 to 7% for compounds with carbon, and by up to 18% for halides.", "In small crystals, 680 eV (six tested) or finer grids (five) moved the static energies by 0.6% at most. Another 3 Å on the least vacuum and the mesh's least repeat (eleven) moved them by up to 0.3%, or 2% in SbI3. A larger cell for the vibrations moved six crystals' entropies by up to 1.6%, and their lowest optical modes by up to 7%, but in 39 whose first cell had forces of over 0.04 eV/Å it moved the entropy by up to 6%, and in 17 of those a low mode by 10 to 58%. ", "For a random 30 early molecules of over 35 atoms, a longer search of the gas's shapes, from another seed, gained at most 0.6 kJ/mol (0.3% of the static energy). "], "spin": {"net_unpaired_electrons": "0", "about": "No other spin of the crystal's own molecule was calculated. The monomer's spin was chosen separately."}, "sublimation": [{"change": "Zn2(C5H11N2)4, crystal → Zn2(C5H11N2)4, gas", "static_energy_kJ_per_mol": {"rev-vdW-DF2": 150.1, "r²SCAN-D4": 133.9, "r²SCAN+rVV10": 156.5, "PBE0-D4": 125.1, "range": "31.4 kJ/mol, 22% of their mean size"}, "enthalpy_at_298_K_kJ_per_mol_guessed_as_2RT_less": {"rev-vdW-DF2": 145.1, "r²SCAN-D4": 128.9, "r²SCAN+rVV10": 151.6, "PBE0-D4": 120.1, "range": "31.5 kJ/mol, 23% of their mean size"}}, {"change": "1/2 Zn2(C5H11N2)4, crystal → ZnC10H22N4 (the monomer), gas", "static_energy_kJ_per_mol": {"rev-vdW-DF2": 147.5, "r²SCAN-D4": 149.2, "r²SCAN+rVV10": 162.6, "PBE0-D4": 141.3, "range": "21.3 kJ/mol, 14% of their mean size"}, "enthalpy_at_298_K_kJ_per_mol_guessed_as_2RT_less": {"rev-vdW-DF2": 142.5, "r²SCAN-D4": 144.2, "r²SCAN+rVV10": 157.7, "PBE0-D4": 136.3, "range": "21.4 kJ/mol, 15% of their mean size"}}], "parts_of_the_first_static_energy_kJ_per_mol": {"parting_the_rigid_molecules_in_rev-vdW-DF2": 157.9, "their_relaxing_in_the_gas_in_rev-vdW-DF2": -7.8, "the_D4_term_of_r²SCAN-D4": 92.4, "the_D4_term_of_PBE0-D4": 143.4}, "in_rev-vdW-DF2": {"mean_bonds_Å": {"measured": {"Zn–N": 2.154, "Zn–C": 2.052}, "relaxed_crystal": {"Zn–N": 2.175, "Zn–C": 2.063}, "gas": {"Zn–N": 2.164, "Zn–C": 2.07}}, "crystal": {"density_g_per_cm3": 1.326, "short_contacts_between_molecules_Å": {"N···H": 2.49, "H···H": 2.16, "C···H": 2.85}, "space_group": "P2_1", "hall_symbol": "P 2yb", "cell_Å_and_degrees": [10.899, 8.825, 13.939, 90.0, 99.928, 90.0], "fractional_sites": "Zn 0.8341 0.9619 0.6778; Zn 0.2043 0.0309 0.8040; N 0.6605 0.1807 0.5630; N 0.3699 0.2812 0.7617; N 0.8453 0.7907 0.8707; N 0.2115 0.6885 0.7595; N 0.8927 0.9201 0.8251; N 0.1518 0.8310 0.7303; N 0.7534 0.2001 0.6513; N 0.2728 0.1949 0.6996; C 0.6173 0.0430 0.5511; C 0.4184 0.2104 0.8411; C 0.0627 0.8218 0.6533; C 0.9825 0.9953 0.8814; C 0.5265 0.0145 0.4588; C 0.5099 0.3014 0.9114; C 0.0283 0.6719 0.6046; C 0.0285 0.9468 0.9850; C 0.7283 0.8296 0.9028; C 0.8297 0.6631 0.8031; C 0.3286 0.6759 0.7221; C 0.2300 0.6725 0.8650; C 0.6910 0.2403 0.7337; C 0.8324 0.3271 0.6309; C 0.3276 0.1082 0.6268; C 0.1864 0.3100 0.6505; C 0.6540 0.9169 0.6194; C 0.3873 0.0550 0.8663; C 0.9933 0.9524 0.6140; C 0.0438 0.1218 0.8452; H 0.5027 0.1199 0.4177; H 0.5665 0.9341 0.4118; H 0.4420 0.9588 0.4751; H 0.5173 0.4185 0.8858; H 0.6028 0.2478 0.9225; H 0.4807 0.3034 0.9834; H 0.0258 0.5821 0.6587; H 0.0997 0.6378 0.5614; H 0.9379 0.6800 0.5557; H 0.0374 0.8230 0.9905; H 0.9619 0.9803 0.0325; H 0.1179 0.0021 0.0125; H 0.7434 0.9262 0.9535; H 0.6980 0.7316 0.9419; H 0.6525 0.8597 0.8416; H 0.9212 0.6300 0.7865; H 0.7659 0.6883 0.7337; H 0.7909 0.5667 0.8381; H 0.3108 0.6927 0.6427; H 0.3665 0.5612 0.7382; H 0.3991 0.7609 0.7549; H 0.1391 0.6749 0.8893; H 0.2897 0.7632 0.9040; H 0.2748 0.5621 0.8843; H 0.6333 0.3434 0.7174; H 0.7628 0.2594 0.7986; H 0.6305 0.1470 0.7488; H 0.7761 0.4308 0.6124; H 0.8783 0.2979 0.5691; H 0.9035 0.3492 0.6955; H 0.3777 0.1841 0.5837; H 0.2523 0.0490 0.5781; H 0.3929 0.0229 0.6633; H 0.2338 0.3860 0.6054; H 0.1514 0.3786 0.7058; H 0.1083 0.2538 0.6035; H 0.6259 0.8072 0.5851; H 0.6092 0.9265 0.6845; H 0.4211 0.0300 0.9436; H 0.4289 0.9710 0.8226; H 0.9559 0.9420 0.5360; H 0.0400 0.0610 0.6322; H 0.0810 0.2041 0.9019; H 0.9918 0.1758 0.7798"}, "gas": {"Zn2(C5H11N2)4": {"search": "The learned potential OrbMol-v2 relaxed 32 shaken starts, with any groups turned, and no other isomer tried. DFT relaxed the shape that it has in the crystal's start, and the potential's lowest. They ended within 0.3 kJ/mol.", "ligand_atoms_at_bonding_distance": "Zn has 2 C and 2 N (×2)", "dipole_D": 2.76, "structure_Å": "Zn 0.962 -1.079 -1.471; Zn -1.009 1.027 1.476; N 3.355 -0.342 -3.002; N -0.370 3.643 2.640; N -1.953 -1.787 -2.077; N -1.334 -1.849 2.475; N -1.069 -0.757 -1.589; N -0.463 -0.937 1.775; N 2.121 0.397 -2.745; N 0.464 2.462 2.432; C 3.192 -1.634 -2.987; C -1.631 3.360 2.798; C 0.642 -1.486 1.293; C -1.677 0.341 -1.168; C 4.456 -2.439 -3.116; C -2.547 4.550 2.884; C 0.940 -2.949 1.508; C -3.178 0.474 -1.237; C -1.960 -1.786 -3.538; C -1.547 -3.083 -1.542; C -1.175 -1.680 3.917; C -2.716 -1.632 2.059; C 1.418 0.661 -4.013; C 2.546 1.671 -2.144; C 0.937 1.943 3.728; C 1.613 2.929 1.640; C 1.904 -2.319 -2.788; C -2.192 2.000 2.823; C 1.569 -0.727 0.509; C -0.940 1.422 -0.585; H 5.339 -1.787 -3.143; H 4.540 -3.133 -2.263; H 4.427 -3.058 -4.027; H -1.993 5.487 2.738; H -3.057 4.573 3.861; H -3.334 4.466 2.117; H 0.039 -3.561 1.373; H 1.283 -3.120 2.542; H 1.735 -3.276 0.824; H -3.673 -0.458 -0.933; H -3.495 0.674 -2.274; H -3.512 1.311 -0.609; H -2.284 -0.802 -3.905; H -2.678 -2.544 -3.889; H -0.964 -2.016 -3.973; H -1.569 -3.049 -0.444; H -0.530 -3.388 -1.868; H -2.267 -3.843 -1.885; H -0.128 -1.865 4.197; H -1.809 -2.418 4.432; H -1.460 -0.665 4.266; H -2.799 -1.782 0.973; H -3.091 -0.615 2.307; H -3.353 -2.373 2.565; H 2.069 1.224 -4.708; H 0.509 1.245 -3.801; H 1.128 -0.286 -4.485; H 3.258 2.193 -2.807; H 3.039 1.469 -1.184; H 1.663 2.306 -1.979; H 1.499 2.722 4.276; H 1.588 1.074 3.547; H 0.083 1.625 4.338; H 2.125 3.761 2.155; H 1.257 3.282 0.664; H 2.316 2.096 1.497; H 2.036 -3.389 -2.576; H 1.251 -2.228 -3.672; H -3.287 2.005 2.728; H -1.937 1.469 3.756; H 2.597 -1.110 0.529; H 1.518 0.358 0.643; H -1.430 2.400 -0.670; H 0.123 1.457 -0.842"}, "ZnC10H22N4 (the monomer)": {"search": "The learned potential OrbMol-v2 relaxed 56 shaken starts, with its groups turned and its ligands swung about the metal. DFT relaxed the shape that it has in the crystal's start, and the potential's lowest. The second ended lower, by 2.8 kJ/mol.", "net_unpaired_electrons": 0, "ligand_atoms_at_bonding_distance": "Zn has 2 C and 2 N", "dipole_D": 1.41, "structure_Å": "Zn 0.477 -0.551 -1.072; N 1.140 0.189 1.088; N -2.166 0.649 -0.593; N 1.092 1.058 2.211; N -1.740 -0.737 -0.476; C 1.551 -1.035 1.254; C -1.481 1.310 -1.480; C 1.862 -1.653 2.585; C -1.788 2.778 -1.571; C 2.432 1.499 2.607; C 0.256 2.204 1.855; C 1.624 -1.803 -0.023; C -0.403 0.738 -2.317; C -2.500 -1.575 -1.417; C -2.017 -1.161 0.903; H 1.506 -2.694 2.596; H 1.400 -1.083 3.405; H 2.951 -1.694 2.758; H -2.539 3.070 -0.826; H -0.863 3.358 -1.408; H -2.151 3.037 -2.579; H 3.043 0.648 2.932; H 2.335 2.197 3.451; H 2.953 2.016 1.773; H -0.728 1.852 1.520; H 0.709 2.810 1.041; H 0.128 2.837 2.744; H 1.322 -2.855 0.106; H 2.657 -1.809 -0.413; H 0.197 1.520 -2.800; H -0.797 0.079 -3.110; H -3.586 -1.496 -1.221; H -2.183 -2.622 -1.299; H -2.303 -1.259 -2.448; H -3.098 -1.102 1.128; H -1.467 -0.515 1.597; H -1.669 -2.198 1.028"}}}, "run_times": ["r²SCAN single point on a molecule, to choose its spin, in VASP (74 atoms): 52 s on 32 vCPUs (AMD EPYC).", "rev-vdW-DF2 relaxation of a crystal and its cell in VASP (148 atoms): 1,039 s on 16 vCPUs (AMD EPYC).", "single points on a crystal, up to r²SCAN+rVV10, in VASP (148 atoms): 927 s on 16 vCPUs (AMD EPYC).", "single points on a crystal, up to PBE0, in VASP (148 atoms): 6,930 s on 32 vCPUs (AMD EPYC).", "rev-vdW-DF2 single point on a molecule in its crystal's shape, in VASP (74 atoms): 198 s on 32 vCPUs (Intel Xeon).", "a search of a molecule's shapes, with the learned potential OrbMol-v2, 4 runs (37 to 74 atoms): 102 to 247 s each on 8 vCPUs (AMD EPYC, Intel Xeon).", "rev-vdW-DF2 relaxation of a molecule in VASP, 2 runs (74 atoms): 1,040 to 1,741 s each on 32 vCPUs (AMD EPYC, Intel Xeon).", "single points on a molecule, up to r²SCAN+rVV10, in VASP (74 atoms): 834 s on 32 vCPUs (AMD EPYC).", "single points on a molecule, up to PBE0, in VASP (74 atoms): 509 s on 32 vCPUs (Intel Xeon).", "r²SCAN single point on a molecule, to choose its spin, in VASP (37 atoms): 70 s on 16 vCPUs (AMD EPYC).", "rev-vdW-DF2 relaxation of a molecule in VASP, 2 runs (37 atoms): 520 to 2,639 s each on 16 vCPUs (AMD EPYC).", "single points on a molecule, up to r²SCAN+rVV10, in VASP (37 atoms): 552 s on 16 vCPUs (Intel Xeon).", "single points on a molecule, up to PBE0, in VASP (37 atoms): 210 s on 16 vCPUs (AMD EPYC)."]}